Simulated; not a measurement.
{"formula": "SnO2", "space_group": "P4_2/mnm", "property": "sound speeds, the Debye temperature, and rough estimates of the thermal conductivity", "method": {"name": "Christoffel's equation for sound, starting from the crystal as relaxed in BEEF-vdW", "program": "VASP 6.6.1", "run_in": "BEEF-vdW", "by_quantity": ["Debye temperature, longitudinal speed of sound, transverse speed of sound: BEEF-vdW, from the elastic constants"], "in_general": "The elastic constants, from strained cells in the ground state's own method, give the speeds and the Debye temperature. Cahill's model gives the conductivity of a glass, and Slack's formula a rough one for the crystal, with no scattering calculated and the anharmonicity guessed from Poisson's ratio. In our test on 51 measured crystals, with r²SCAN's elastic constants, Slack's was typically off by a factor of 2.6, either way. The ground state's own program gives the stresses. Our own scripts fit the elastic constants to them, and apply the published formulas."}, "values": {"longitudinal_sound_speed_of_a_polycrystal_in_km/s": 6.49, "shear_sound_speed_of_a_polycrystal_in_km/s": 3.57, "Debye_mean_of_the_sound_speeds_in_km/s": 3.88, "highest_sound_speed_in_any_direction_in_km/s": 7.47, "lowest_sound_speed_in_any_direction_in_km/s": 2.28, "acoustic_impedance_of_a_polycrystal_in_MRayl": 42.8, "Debye_temperature_from_the_elastic_constants_in_K": 495, "least_lattice_thermal_conductivity_at_300_K_by_Cahill's_model_in_W/(m_K)": 1.16, "lattice_thermal_conductivity_at_300_K_by_Slack's_formula_in_W/(m_K)": 16.1}, "structure": {"cell": {"a": 4.838, "c": 3.246}, "sites": [["Sn", "2a", 0, 0, 0], ["O", "4f", 0.3065, 0.3065, 0]], "relaxed_in": "BEEF-vdW", "starting_structure": "a measured one from the Crystallography Open Database"}, "notes_on_the_results": {"notes": ["Sound, from the elastic constants by VASP's BEEF-vdW: in a polycrystal 6.49 km/s lengthwise and 3.57 in shear, from a bulk modulus of 166 GPa, a shear modulus of 84.0 GPa and a density of 6.59 g/cm³. Its acoustic impedance is 42.8 MRayl.", "The three waves' speeds in km/s are 5.56, 5.18 and 3.59 along a; 7.47, 3.59 and 3.59 along c. Over all directions they range from 2.28 to 7.47.", "Debye temperature: 495 K, from a mean speed of 3.88 km/s, which is over the single crystal's directions and weights the slowest waves most.", "Cahill's model gives 1.16 W/(m K) at 300 K for the conductivity that its lattice would have as a glass, which is roughly the least that it could have.", "Slack's formula gives 16 W/(m K) at 300 K, for 6 atoms in the primitive cell and a Grüneisen parameter of 1.67, which is only guessed from Poisson's ratio, 0.28. No scattering of phonons was calculated."]}, "run_times": {"this_calculation": ["The learned potential PET-OMat, finite-difference Hessian to precondition DFT's relaxation, 4 runs (6 atoms): 9 s each on 4 vCPUs (AMD EPYC), summing to 36 s.", "VASP, BEEF-vdW relaxation in a fixed cell for the elastic constants, 4 runs (6 atoms, 648 k-points): from 2.0 min (2 steps) to 7.4 min (4 steps) on 16 vCPUs (AMD EPYC), summing to 19 min.", "Together these used 5.1 vCPU-hours."]}}